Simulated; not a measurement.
{"formula": "LaFe4P12", "space_group": "Im-3", "property": "surface energy and work function", "of": {"face": "(2 1 1)", "terminations": ["P, with Fe (out of Fe2P2) at 0.18 Å, P at 0.36 Å, P at 0.68 Å and P at 1.32 Å beneath it as cut", "P, with FeP2 (out of Fe2P2) at 0.95 Å and P at 1.45 Å beneath it as cut"]}, "method": {"name": "r²SCAN on a slab", "program": "dft", "known_error": "In our r²SCAN tests, work functions were 0.2 eV too low on average and up to 0.7 (37 faces of 16 crystals), and five elements' mean surface energies within 21% of measurement; compounds' are untested."}, "notes": ["The slab has no spin, so any moment that Fe would take up at the face is left out.", "The surface stress is rough: in our test on one face of a metal, it went from 0.8 to 1.9 N/m with the mesh and the thickness.", "The cut isn't flat, but goes round some atoms.", "The cut breaks 10.7 Fe–P (2.25 Å), 9.4 La–P (3.00 Å), 5.4 La–Fe (3.38 Å) and 5.4 P–P (2.28 to 2.36 Å) bonds per nm², for the two new faces together.", "The slab's two sides differ, so its energy and stress are their means, and any pair of numbers is in the order of the terminations.", "The slab is bare and stoichiometric. A learned potential (PET-OMat) chose its cut and starting positions, from which r²SCAN relaxed it, with its middle held. A reconstruction may have been missed, and no other thickness was tried."], "structure": {"cell": {"a": 7.804}, "sites": [["La", "2a", 0, 0, 0], ["Fe", "8c", 0.25, 0.25, 0.25], ["P", "24g", 0, 0.1514, 0.3537]], "relaxed_in": "r²SCAN", "starting_structure": "a measured one from the Crystallography Open Database", "slab": {"atoms": 68, "thickness_A": 12.7, "surface_cell": {"a": 6.76, "b": 11.04, "gamma": 90.0}}}, "values": {"mean_surface_energy_J_per_m2": 1.83, "work_function_eV": [4.58, 4.7], "mean_tensile_surface_stress_averaged_over_directions_N_per_m": 0.1, "outer_atoms_move_out_from_slab_middle_A": [{"P": -0.2}, {"P": -0.14}]}, "ground_state": {"method": "r²SCAN", "program": "dft", "energy_above_hull_meV_per_atom": 0, "magnetic_order": "none"}, "notes_on_the_results": {"notes": ["Another cut of this face gives 1.75 J/m², as the mean of its two sides.", "The remaining notes are on the crystal's structure and ground state.", "The ground state's Fermi level lies about 1.0 eV below a gap of about 0.4 eV, with 1 hole between them for every 17 atoms."]}, "run_times": {"this_property": ["The learned potential PET-OMat, first guess at the structure, which DFT may not use (17 atoms): 9 s on 4 vCPUs (AMD EPYC).", "The learned potential PET-OMat, screening and relaxations of candidate slabs, 4 runs: from 50 s (at most 112 atoms, 1 face) to 2.8 min (at most 112 atoms, 7 faces) on 16 vCPUs, summing to 7.6 min.", "r²SCAN relaxation in a fixed cell, 4 runs (cell with vacuum): from 49 s (34 atoms, 36 k-points, 7 steps) to 3.0 min (68 atoms, 24 k-points, 8 steps) on 16 vCPUs (AMD EPYC), summing to 7.4 min.", "r²SCAN single point, 7 runs: from 33 s (51 atoms, 49 k-points, cell with vacuum) to 2.4 min (68 atoms, 40 k-points, cell with vacuum) on 16 vCPUs (AMD EPYC), summing to 7.9 min.", "Together these used 6.1 vCPU-hours.", "These runs were for 4 cuts of its faces together."]}}